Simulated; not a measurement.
{"series": "Selective deposition: a molecule's loss from a layer of BuPO₃H₂ [butylphosphonic acid] on bare TiN(100), by each co-reactant", "what_changes": "the co-reactant", "about": "These values are gathered from the members' own records, and the series may have further members that aren't given here. A pair of members is compared in the methods that have both. The methods disagree on it if two put it in opposite orders, each by more than any stated margin, and it's otherwise too close to tell if one is within that margin. Signs are counted likewise. A percentage is null where the mean size is within the margin. Agreement between methods doesn't show that they're right.", "quantities": [{"quantity": "the energy of the fastest reaction's top, from the reactants, in eV", "methods_and_checks": ["Each member is the first loss from one small, full layer, of a molecule from its better-held half (or of the nearest pairs, for a disulfide). A molecule's going back as it came is left out of the losses by heat. Which sorts were searched depends on what lies near those molecules, such as a proton of the face's, so a difference between members may be their packings' doing. A lower path, or another reaction altogether, may exist. Plane-wave PAW DFT on slabs in the DFT code. Learned potentials proposed the structures, r²SCAN+rVV10 converged them, and any other method is a single point on those. Energies have no zero-point terms. The fastest of the searched reactions is taken for each member, by transition-state theory at 250 °C and 10 Pa, so its sort can change along the series. No rate can exceed the gas's collisions with a site. A star marks what is bound to the surface, and an amorphous face is one small patch, whose sites may not be typical. A product can fall back until its by-product leaves, or until a further step uses it up, which is assumed to take a second. An H atom that splits off an arriving molecule on a metal is assumed not to return. This method's transition states missed our check against measurements: r²SCAN+rVV10 put 18 of 19, mostly of small molecules on silicon and metals, lower against the gas than experiments do, and was off by 0.38 eV on average (76% of their mean size, or 3.7 decades in a rate at 250 °C), and rev-vdW-DF2 by 0.30 eV (59%). A second check judged r²SCAN+rVV10's mean errors by pass marks that we fixed beforehand. Its measurements are mostly of small molecules, and its desorptions mostly of weakly bound ones, near 200 K. The 55 free-energy barriers to desorption from metals were 22% off, mostly too high, which passes, but is no better than guessing one value for all (rev-vdW-DF2 was 30% off, mostly too low, and misses). Without Au and Ag r²SCAN+rVV10's error is 32%, which would miss. The 31 on bare oxides and graphite were 18% off, which passes (rev-vdW-DF2 was 29% off, and misses). The 20 prefactors of desorption were 1.5 decades off, mostly too high, which only just passes, but is no better than guessing one value for all. The 16 free-energy barriers to a first reaction on metals were 26% off, mostly too low, which misses (rev-vdW-DF2 was 26% off, mostly too low, and misses). The 14 free-energy barriers to a layer's decomposition on metals were 51% off, mostly too high, which misses, and is no better than guessing one value for all (rev-vdW-DF2 was 50% off, and misses). The worst was four times too high, in a perfect layer that left its fragments no free site, and 3 more layers gave no value. The 10 chances that a precursor reacts at a collision were 4.2 decades off, too high in 8, which misses, and is no better than guessing one value for all (rev-vdW-DF2 was 4.0 decades off, too high in 8, and misses). About half of those references are our estimates from the dose that saturates a face, whereas the calculation is for its best site. The 12 chances that H₂ or CH₄ reacts at a collision with a metal were 1.6 decades off, too high in 12, which passes (rev-vdW-DF2 was 1.0 decades off, too high in 10, and passes). The 43 full layers' densities were 27% off, which misses. On metals the outcome was right for 42 of 43 molecules that react on heating, and 18 of 27 that leave whole, which misses. Another 5 of its slowest cases hadn't ended. No rate was checked for a precursor of Mo, Ru or Hf, on a native oxide, or for any precursor on a layer. These are calculated steps on ideal slabs, and no forecast of whether or where a film grows, even where the methods agree. A rule that we built on such steps called 22 of 50 published cases of selective deposition rightly (44%), where always saying “no selectivity” gets 25."], "members": [{"member": "H₂ [hydrogen]", "note": "C₄H₁₀O₃P* + H₂ → BuPO₃H₂ + H*. A stretch of its way has no located saddle, and a higher one may lie there. In r²SCAN+rVV10 its products lie 1.39 eV above that top, which can matter more to its rate. Its cell is the wider one.", "r²SCAN+rVV10": 2.65, "rev-vdW-DF2": 2.6, "optB88-vdW": 2.65}, {"member": "H₂O [water]", "note": "C₄H₁₀O₃P* + H₂O → BuPO₃H₂ + OH*. A stretch of its way has no located saddle, and a higher one may lie there. In r²SCAN+rVV10 its products lie 0.69 eV above that top, which can matter more to its rate. Its cell is the wider one.", "r²SCAN+rVV10": 1.5, "rev-vdW-DF2": 1.63, "optB88-vdW": 1.61}], "agreement": {"margin": 0.03, "all methods": {"on_each_member's_sign": {"agree": 2, "disagree": 0}, "on_each_pair's_order": {"agree": 1, "disagree": 0}}, "rev-vdW-DF2 against r²SCAN+rVV10": {"on_each_member's_sign": {"agree": 2, "disagree": 0}, "on_each_pair's_order": {"agree": 1, "disagree": 0}, "mean_difference": 0.04, "mean_absolute_difference_as_percent_of_the_mean_size": 4.3, "mean_absolute_difference_in_changes_between_members_as_percent_of_their_mean_size": 15.7}, "optB88-vdW against r²SCAN+rVV10": {"on_each_member's_sign": {"agree": 2, "disagree": 0}, "on_each_pair's_order": {"agree": 1, "disagree": 0}, "mean_difference": 0.055, "mean_absolute_difference_as_percent_of_the_mean_size": 2.7, "mean_absolute_difference_in_changes_between_members_as_percent_of_their_mean_size": 9.6}}}, {"quantity": "the fastest reaction's effective free-energy barrier G at 250 °C and 10 Pa, in eV, such that its rate for a site is (kT/h) exp(−G/kT)", "methods_and_checks": ["Each member is the first loss from one small, full layer, of a molecule from its better-held half (or of the nearest pairs, for a disulfide). A molecule's going back as it came is left out of the losses by heat. Which sorts were searched depends on what lies near those molecules, such as a proton of the face's, so a difference between members may be their packings' doing. A lower path, or another reaction altogether, may exist. Plane-wave PAW DFT on slabs in the DFT code. Learned potentials proposed the structures, r²SCAN+rVV10 converged them, and any other method is a single point on those. Energies have no zero-point terms. The fastest of the searched reactions is taken for each member, by transition-state theory at 250 °C and 10 Pa, so its sort can change along the series. No rate can exceed the gas's collisions with a site. A star marks what is bound to the surface, and an amorphous face is one small patch, whose sites may not be typical. A product can fall back until its by-product leaves, or until a further step uses it up, which is assumed to take a second. An H atom that splits off an arriving molecule on a metal is assumed not to return. This method's transition states missed our check against measurements: r²SCAN+rVV10 put 18 of 19, mostly of small molecules on silicon and metals, lower against the gas than experiments do, and was off by 0.38 eV on average (76% of their mean size, or 3.7 decades in a rate at 250 °C), and rev-vdW-DF2 by 0.30 eV (59%). A second check judged r²SCAN+rVV10's mean errors by pass marks that we fixed beforehand. Its measurements are mostly of small molecules, and its desorptions mostly of weakly bound ones, near 200 K. The 55 free-energy barriers to desorption from metals were 22% off, mostly too high, which passes, but is no better than guessing one value for all (rev-vdW-DF2 was 30% off, mostly too low, and misses). Without Au and Ag r²SCAN+rVV10's error is 32%, which would miss. The 31 on bare oxides and graphite were 18% off, which passes (rev-vdW-DF2 was 29% off, and misses). The 20 prefactors of desorption were 1.5 decades off, mostly too high, which only just passes, but is no better than guessing one value for all. The 16 free-energy barriers to a first reaction on metals were 26% off, mostly too low, which misses (rev-vdW-DF2 was 26% off, mostly too low, and misses). The 14 free-energy barriers to a layer's decomposition on metals were 51% off, mostly too high, which misses, and is no better than guessing one value for all (rev-vdW-DF2 was 50% off, and misses). The worst was four times too high, in a perfect layer that left its fragments no free site, and 3 more layers gave no value. The 10 chances that a precursor reacts at a collision were 4.2 decades off, too high in 8, which misses, and is no better than guessing one value for all (rev-vdW-DF2 was 4.0 decades off, too high in 8, and misses). About half of those references are our estimates from the dose that saturates a face, whereas the calculation is for its best site. The 12 chances that H₂ or CH₄ reacts at a collision with a metal were 1.6 decades off, too high in 12, which passes (rev-vdW-DF2 was 1.0 decades off, too high in 10, and passes). The 43 full layers' densities were 27% off, which misses. On metals the outcome was right for 42 of 43 molecules that react on heating, and 18 of 27 that leave whole, which misses. Another 5 of its slowest cases hadn't ended. No rate was checked for a precursor of Mo, Ru or Hf, on a native oxide, or for any precursor on a layer. These are calculated steps on ideal slabs, and no forecast of whether or where a film grows, even where the methods agree. A rule that we built on such steps called 22 of 50 published cases of selective deposition rightly (44%), where always saying “no selectivity” gets 25."], "members": [{"member": "H₂ [hydrogen]", "note": "C₄H₁₀O₃P* + H₂ → BuPO₃H₂ + H*. A stretch of its way has no located saddle, and a higher one may lie there. In r²SCAN+rVV10 its products lie 1.39 eV above that top, which can matter more to its rate. In r²SCAN+rVV10 that rate is 10^-27.5 s⁻¹. Its cell is the wider one.", "r²SCAN+rVV10": 4.2, "rev-vdW-DF2": 3.8, "optB88-vdW": 4.21}, {"member": "H₂O [water]", "note": "C₄H₁₀O₃P* + H₂O → BuPO₃H₂ + OH*. A stretch of its way has no located saddle, and a higher one may lie there. In r²SCAN+rVV10 its products lie 0.69 eV above that top, which can matter more to its rate. In r²SCAN+rVV10 that rate is 10^-13.6 s⁻¹. Its cell is the wider one.", "r²SCAN+rVV10": 2.76, "rev-vdW-DF2": 2.89, "optB88-vdW": 2.87}], "agreement": {"margin": 0.05, "all methods": {"on_each_member's_sign": {"agree": 2, "disagree": 0}, "on_each_pair's_order": {"agree": 1, "disagree": 0}}, "rev-vdW-DF2 against r²SCAN+rVV10": {"on_each_member's_sign": {"agree": 2, "disagree": 0}, "on_each_pair's_order": {"agree": 1, "disagree": 0}, "mean_difference": -0.135, "mean_absolute_difference_as_percent_of_the_mean_size": 7.6, "mean_absolute_difference_in_changes_between_members_as_percent_of_their_mean_size": 36.8}, "optB88-vdW against r²SCAN+rVV10": {"on_each_member's_sign": {"agree": 2, "disagree": 0}, "on_each_pair's_order": {"agree": 1, "disagree": 0}, "mean_difference": 0.06, "mean_absolute_difference_as_percent_of_the_mean_size": 1.7, "mean_absolute_difference_in_changes_between_members_as_percent_of_their_mean_size": 6.9}}}]}